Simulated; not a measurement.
{"formula": "MnFe", "space_group": "Imma", "property": "altermagnetism and spin splitting", "method": {"name": "r²SCAN", "program": "dft", "known_error": "Its classing of a given order agreed with a second analysis for all 137 antiferromagnets in our tests, so it is as sure as the calculated order and structure."}, "notes": ["These values belong to the calculated collinear order, which may well not be the real one, and another order would have others.", "In the calculated order, spins are opposed in all of the Mn–Mn pairs at 2.49 Å and in none of the Fe–Fe pairs at 2.51 Å. The real crystal's pattern can be another.", "The remaining notes are on the crystal's structure and ground state.", "r²SCAN puts the magnetic metals Cr, Fe and Co too low in energy beside many of their compounds, so one that has been made can seem unstable, most of all where that element is among its competing phases.", "A non-collinear magnetic order, of which none was calculated, may be lower.", "r²SCAN can give a metal moments that are too large, or that the real one lacks, and can choose the wrong order.", "r²SCAN's large moments on Mn made several metals' volumes over 5% too large in our tests."], "caution": "The crystal's structure or ground state is in some doubt; see the notes after the results.", "values": {"is_altermagnet": false, "largest_spin_moment_within_a_sphere_μB": 3.41}, "structure": {"cell": {"a": 4.107, "b": 4.163, "c": 6.004}, "sites": [["Mn", "4e", 0, 0.25, 0.1141], ["Fe", "4e", 0, 0.25, 0.6293]], "relaxed_in": "r²SCAN", "starting_structure": "a calculated one from the Alexandria database"}, "ground_state": {"method": "r²SCAN", "program": "dft", "energy_above_hull_meV_per_atom": 108, "magnetic_order": "antiferromagnetic"}, "notes_on_the_results": {"notes": ["It isn't an altermagnet, since a translation takes one spin's atoms to the other's, which makes the two spins' bands the same at every k-point. None of the orders that were searched is one.", "The remaining notes are on the crystal's structure and ground state.", "The crystal's relaxation moved far from the starting structure.", "The crystal's relaxation began in space group Pnma with 8 atoms in the primitive cell, and ended within 0.03 Å of the higher symmetry of space group Imma."]}}